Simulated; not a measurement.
{"formula": "Ag5Zn2", "space_group": "C2/c", "property": "relaxed structure and formation energy", "method": {"name": "r²SCAN", "program": "dft", "known_error": "On alloys and other crystals with few anions or none in our tests, it missed measured formation enthalpies by 0.05 eV per atom and volumes by 1.5% on average. Its competing phases and elements may have used any of our builds. Put on one zero, their energies agreed within 0.13 meV per atom in nine of ten, but about one magnetic run in fifty ended in another state."}, "notes": ["A learned potential took the relaxation's first steps, and DFT finished it. No distortion of lower symmetry was looked for, except any that an order of spins or orbitals brings, so the crystal may be unstable against one.", "The hull is built from a list of measured and predicted phases of these elements, in the same method. Most of those were relaxed by a learned potential and then loosely by DFT, which in a few left the potential's cell as it was.", "In our tests the cohesive energies of 22 transition metals missed by 0.4 eV per atom on average, and a compound carries its elements' errors in proportion.", "The states at the Fermi level are averaged over about 0.1 eV.", "A label such as Ag1 counts that element's sites, in the structure's order.", "The formation energy is relative to fcc Ag and hcp Zn.", "Our list of phases has no other structure of this formula, so none was compared."], "values": {"formation_energy_eV_per_atom": -0.014, "energy_above_hull_meV_per_atom": 18, "cohesive_energy_eV_per_atom": 2.48, "band_gap_eV": 0.0, "states_at_fermi_level_per_eV_per_atom": 0.24, "unenhanced_sommerfeld_coefficient_mJ_per_K2_per_mol_of_atoms": 0.57, "density_g_per_cm3": 9.73, "volume_Å3_per_atom": 16.33, "magnetic_order": "none", "dimensions_of_bonding": 3, "is_polar": false, "nearest_neighbours_Å": {"Ag–Zn": 2.76}, "neighbours": {"Ag1": "6 Zn (2 at 2.78, 2 at 2.82 and 2 at 2.89 Å) and 6 Ag (2 at 2.83, 2 at 2.85 and 2 at 2.87 Å) [anticuboctahedron]", "Ag2": "4 Zn (1 at 2.76, 1 at 2.78 and 2 at 2.79 Å) and 8 Ag at 2.82 to 3.03 Å [anticuboctahedron]", "Ag3": "3 Zn (1 at 2.79, 1 at 2.87 and 1 at 2.88 Å) and 9 Ag at 2.81 to 2.93 Å [anticuboctahedron]", "Zn": "10 Ag at 2.76 to 2.89 Å and 2 Zn at 2.93 Å [anticuboctahedron]"}, "lowest_mixture_of_other_formulas": [{"formula": "Ag2Zn", "space_group": "P-62m", "share_of_atoms": 0.857, "formation_energy_eV_per_atom": -0.038, "structure_is_from": "Alexandria"}, {"formula": "Ag", "share_of_atoms": 0.143}], "energy_above_that_mixture_meV_per_atom": 18}, "structure": {"cell": {"a": 12.714, "b": 4.857, "c": 7.422, "beta": 93.94}, "sites": [["Ag", "4e", 0, 0.1898, 0.25], ["Ag", "8f", 0.1348, 0.1776, 0.9618], ["Ag", "8f", 0.2164, 0.332, 0.3219], ["Zn", "8f", 0.074, 0.3234, 0.6068]], "relaxed_in": "r²SCAN", "before_relaxation": {"source": "a calculated one from the Alexandria database", "space_group": "C2/c", "cell": {"a": 13.011, "b": 4.841, "c": 7.547, "beta": 94.55}, "sites": [["Ag", "4e", 0, 0.195, 0.25], ["Ag", "8f", 0.1348, 0.1842, 0.9623], ["Ag", "8f", 0.2162, 0.324, 0.3217], ["Zn", "8f", 0.0755, 0.3163, 0.6074]]}}, "notes_on_the_results": {"notes": ["The relaxed crystal is itself among the listed phases, one from Alexandria.", "No lower state came from starting with parallel spins."]}, "run_times": {"relaxation_and_ground_state": ["The learned potential PET-MAD, first guess at the structure, which DFT may not use (14 atoms): 12 s on 4 vCPUs (Intel Xeon).", "r²SCAN single point, 2 runs (14 atoms): 22 s (162 k-points, light settings) and 26 s (45 k-points, spin-polarised) on 4 vCPUs (Intel Xeon).", "r²SCAN single point, 3 runs (14 atoms): from 9 s to 16 s (both of those: 162 k-points, spin-polarised, light settings) on 16 vCPUs, summing to 40 s.", "r²SCAN relaxation, 2 runs (14 atoms, 5 steps): 19 s (192 k-points) and 29 s (400 k-points) on 16 vCPUs (AMD EPYC).", "r²SCAN single point with band energies (14 atoms, 225 k-points, bands at 264 k-points): 17 s on 16 vCPUs (AMD EPYC).", "Together these used 32 vCPU-minutes."]}}